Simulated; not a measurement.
{"formula": "BaPuCl4", "space_group": "C2/c", "property": "magnetic ground state among collinear orders", "method": {"name": "r²SCAN+rVV10", "program": "dft", "known_error": "On compounds of Ce, Yb and the actinides in our tests, it told rightly whether a magnet has a net moment or is an antiferromagnet in 29 of 41, and gave moments to 30 of 43 that have no magnetic order."}, "notes": ["The moments are spins alone, and a site's is that within a sphere whose radius is about 0.4 of its atom's shortest bond.", "The values with spin–orbit coupling rest on a further run, with no atom moved and the spins started along c. All the others leave it out. A small change in an actinide's spin doesn't show that the coupling matters little.", "A partly filled 5f shell has several states in r²SCAN, and a calculation can end in one that is up to 0.1 eV per atom above the lowest, with another gap and another ranking of the magnetic orders. In our tests, r²SCAN put plutonium's dihalides, Pu₂Cl₅ and Pu₂Br₅ 50 to 150 meV per atom below mixtures of the metal and the trihalide. That is doubtful, since a study of the phase diagram of Pu and PuCl₃ found no lower chloride (Los Alamos report LADC-5728).", "The moments on plutonium are the spins alone, without the orbital moment, which opposes the spin and is usually as large or larger. The real moments on plutonium, and their order, may be quite different, or they may vanish. With five 5f electrons plutonium's real moment is about 1 μB at most, and with six it is zero, so a larger spin here doesn't mean a larger real moment.", "r²SCAN puts the filled 5f levels of plutonium too high and the empty ones too low, so the real gap may be much wider than r²SCAN's, as it was by 1.5 to 2 eV in our tests of three dioxides.", "The ground state's two gaps alone don't show whether spin–orbit coupling has inverted the bands.", "With spin–orbit coupling a gap in r²SCAN+rVV10 is usually too narrow, unless the bands are inverted, so it needn't be nearer the real one than the gap without."], "caution": "Some of these results are doubtful; see the notes after them.", "values": {"magnetic_order": "ferromagnetic", "kind_of_order_is_decided_in_this_method": false, "net_moment_μB_per_formula_unit": 6.0, "magnetisation_T": 0.41, "site_moments_μB": {"Pu": 5.38}, "with_spin_orbit": {"sizes_of_spin_moments_μB": {"Pu": 5.22}, "net_spin_moment_μB_per_formula_unit": 5.87}, "without_it_on_the_same_k_points": {"sizes_of_spin_moments_μB": {"Pu": 5.38}, "net_spin_moment_μB_per_formula_unit": 6.0}, "list_of_orders": null}, "structure": {"cell": {"a": 9.168, "b": 13.304, "c": 6.617, "beta": 121.75}, "sites": [["Ba", "4e", 0, 0.1374, 0.25], ["Pu", "4e", 0, 0.5021, 0.25], ["Cl", "8f", 0.1109, 0.3275, 0.5766], ["Cl", "8f", 0.2045, 0.0602, 0.7784]], "relaxed_in": "r²SCAN+rVV10", "starting_structure": "a calculated one from the Alexandria database"}, "ground_state": {"method": "r²SCAN+rVV10", "program": "dft", "energy_above_hull_meV_per_atom": 6}, "notes_on_the_results": {"notes": ["The magnetic order is undecided, since the lowest states are too close to rank with confidence. One of them has opposed spins and no net moment, and the values are for another.", "This is the lowest state found from ten collinear starts. With the full k-points, and relaxed only where that promised a gain, the best other state of short period (spins opposed in none of the pairs at 3.31 Å and half at 7.72 Å) lies 0.2 meV per Pu higher. An order that turns over less often, as with two layers up and two down, or unevenly, as with one spin in four, lies closer to parallel spins, at +0.1 meV per Pu with the full k-points, but isn't counted as the best other state.", "The runs that ranked the magnetic orders may have filled the f orbitals differently, so the energies of the first, rougher runs aren't listed.", "A run with spin–orbit coupling can settle in several states, so it was started both afresh and from the saved density of a run without the coupling. The start from the density gives the values with the coupling, since it ended 7 meV per Pu atom below the fresh start, which had a gap of 0.49 eV. These starts can't rule out a still lower state. Each run that read the density was on the DFT code, and its time includes a repeat of the run that saved it."]}}